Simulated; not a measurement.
{"material": "amorphous Ta₅₆Zr₄₄ oxide", "family": "optical oxide films and glasses", "design": {"base": "Ta", "second": "Zr", "second_percent": 44, "third": null, "third_percent": 0, "fourth": null, "fourth_percent": 0}, "nominal_atomic_percent": {"O": 69.51, "Ta": 17.07, "Zr": 13.41}, "method": "One cell of this glass, which learned potentials quenched from the melt and DFT then relaxed. One cell's values scatter about the glass's. Springs kept the hot anions from pairing. So fast a quench leaves more disorder than a real glass has, and the composition may really crystallise or unmix. VASP then calculated the cells in r²SCAN+rVV10 at one k-point, without spin. A cell counts as relaxed if no force is over 0.15 eV/Å. A learned potential proposes how the ions follow a strain or a field, and directions in which it slides are pinned. That can leave one cell's modulus a fifth too high. The moduli are Voigt's averages, an upper bound. Neighbours are counted within 1.32 times the cation's usual distance to its three nearest anions, and their means are over the cations. The mean bond length averages each kind of bond's median. The formation energy is from the elements' crystals and molecules, whose runs had their own cutoff and k-meshes, with no correction. The electrons' responses are plain r²SCAN's. The spectrum is of independent electrons on a finer mesh, with the empty bands raised by HSE06's shift. Tauc's line is fitted where α is 30,000 to 200,000 per cm, and no gap is given where it ends well below the cells' lowest transitions. The index is at 633 nm, from ε∞ in a finite field, with that spectrum's dispersion.", "check_against_measurements": {"summary": "Against measurements on dense films and bulk glasses of oxides and oxynitrides, this method's mean error, and its root-mean-square error in a change, were: density 1% low and 5% (45 cases); Young's modulus 18% low and 21% (29 cases); index 1% high and 3% (34 cases); dielectric constant κ 3% low and 37% (76 cases); Tauc gap 13% low and 23% (31 cases, and 1 with no value). Over amorphous materials of all sorts, they were 1% high and 2% for 50 bond lengths, and 1% high and 13% for 53 coordination numbers. No formation energy or thermal conductivity was compared.", "properties": {"density": {"bar": "met", "least_change_taken_as_resolved": "12%"}, "Young's modulus": {"bar": "missed, with an error in a change of 21% (23% among films), against a bar of 11% and 64% for predicting no change", "least_change_taken_as_resolved": "26%"}, "refractive index": {"bar": "missed, with an error in a change of 4.1% among films, against a bar of 3.5% and 19% for predicting no change", "least_change_taken_as_resolved": "7%"}, "dielectric constant κ": {"bar": "missed, with an error in a change of 37% (45% among films), against a bar of 15% and 90% for predicting no change", "least_change_taken_as_resolved": "57%"}, "Tauc gap": {"bar": "missed, with an error in a change of 23%, against a bar of 9% and 39% for predicting no change", "least_change_taken_as_resolved": "26%"}, "mean bond length": {"bar": "missed, with an error in a change of 2.7% among films, against a bar of 2% and 22% for predicting no change", "least_change_taken_as_resolved": "4%"}, "mean coordination number": {"bar": "missed, with an error in a change of 13% (15% among films), against a bar of 10% and 69% for predicting no change", "least_change_taken_as_resolved": "17%"}}}, "known_limit": "In the comparison with measurements, five of nine films with much La or Zr had a calculated κ of 1.6 to 1.8 times the measured one, though two of LaLuO₃ had a third too little. So a rise in κ that comes from adding either may not be real.", "atoms_in_the_cell": {"O": 71, "Ta": 18, "Zr": 13}, "density_g_per_cm3": 7.062, "youngs_modulus_gpa": 107.923, "mean_coordination": 6.097, "mean_bond_length_angstrom": 2.046, "formation_energy_ev_per_atom": -3.274, "static_dielectric_constant": 22.137, "refractive_index": 2.178, "tauc_gap_ev": 4.706, "bulk_modulus_gpa": 99.601, "shear_modulus_gpa": 40.898, "electronic_dielectric_constant": 4.557, "hse06_gap_between_levels_at_gamma_ev": 4.42, "failures": [], "structure_from_the_learned_potential": {"cubic_cell_side_angstrom": 10.979, "positions_angstrom": {"O": [[4.808, 8.268, 6.498], [9.274, 10.807, 10.967], [5.529, 6.065, 0.443], [5.535, 1.91, 2.932], [5.896, 9.801, 3.556], [9.316, 3.038, 3.448], [2.412, 8.099, 0.803], [9.608, 5.663, 4.13], [10.357, 7.362, 6.32], [4.952, 6.994, 3.422], [8.157, 0.727, 8.571], [3.535, 10.182, 4.783], [10.206, 4.08, 0.761], [5.221, 8.482, 1.321], [5.52, 0.546, 5.406], [2.407, 7.048, 3.084], [8.701, 5.853, 10.312], [5.96, 10.671, 7.626], [10.365, 8.504, 3.358], [8.856, 10.589, 4.119], [7.249, 3.391, 1.112], [7.69, 5.292, 6.263], [4.337, 10.914, 1.555], [7.361, 3.246, 9.558], [0.146, 7.745, 10.211], [3.765, 0.14, 9.972], [6.823, 7.857, 7.96], [2.754, 5.856, 10.79], [9.275, 1.368, 6.341], [3.802, 6.302, 8.544], [1.577, 9.603, 9.534], [0.7, 2.773, 2.157], [0.741, 2.254, 7.864], [10.852, 0.031, 8.547], [7.598, 7.795, 4.626], [1.115, 6.213, 8.579], [4.668, 3.892, 10.102], [8.116, 9.968, 6.545], [2.979, 1.325, 3.522], [9.909, 2.224, 10.089], [1.411, 4.765, 3.55], [10.886, 0.517, 3.146], [2.236, 6.675, 5.814], [0.551, 2.04, 5.006], [7.627, 1.635, 4.6], [2.708, 4.203, 7.509], [0.144, 10.167, 5.624], [6.04, 0.961, 10.881], [9.261, 8.961, 8.995], [0.051, 9.443, 1.051], [0.415, 4.419, 6.181], [3.841, 4.825, 2.544], [7.424, 6.397, 2.535], [9.332, 3.607, 7.837], [2.741, 2.765, 0.854], [3.116, 3.692, 4.963], [6.72, 9.621, 10.132], [6.693, 2.543, 6.973], [1.784, 9.664, 3.118], [3.032, 10.052, 7.6], [2.984, 2.369, 9.215], [2.546, 1.233, 6.469], [0.064, 6.386, 1.548], [4.987, 5.693, 5.949], [7.894, 9.009, 1.857], [6.398, 5.378, 8.582], [1.131, 4.082, 10.059], [6.892, 4.252, 3.847], [4.2, 8.577, 9.848], [1.075, 0.918, 10.643], [8.274, 1.17, 1.894]], "Ta": [[1.075, 8.183, 2.311], [7.213, 0.788, 6.351], [5.018, 9.879, 10.904], [9.937, 1.716, 8.204], [6.541, 8.119, 2.803], [9.732, 1.414, 4.39], [5.312, 6.643, 7.477], [1.871, 3.008, 6.257], [3.014, 4.467, 9.374], [7.271, 2.674, 2.915], [0.733, 6.155, 6.723], [4.447, 10.072, 6.478], [7.538, 4.024, 7.706], [7.834, 5.874, 4.381], [4.665, 0.244, 3.396], [7.57, 9.473, 8.433], [10.695, 9.671, 10.103], [0.638, 2.63, 0.249]], "Zr": [[9.6, 8.959, 5.202], [2.605, 3.242, 2.881], [9.412, 10.274, 2.069], [10.655, 4.64, 2.698], [7.95, 1.555, 10.788], [2.023, 0.558, 8.663], [6.939, 4.961, 10.723], [1.567, 0.087, 4.554], [3.514, 5.825, 4.408], [4.24, 1.947, 10.77], [10.635, 5.785, 10.585], [3.937, 6.679, 1.458], [2.347, 7.709, 9.757]]}}, "structure_relaxed_by_dft": {"cubic_cell_side_angstrom": 10.947, "positions_angstrom": {"O": [[4.754, 8.303, 6.517], [9.232, 10.779, 10.928], [5.504, 6.094, 0.45], [5.501, 1.936, 2.895], [5.914, 9.816, 3.512], [9.293, 3.022, 3.454], [2.389, 8.069, 0.789], [9.583, 5.63, 4.159], [10.288, 7.325, 6.304], [4.951, 6.986, 3.425], [8.14, 0.719, 8.544], [3.533, 10.11, 4.73], [10.175, 4.06, 0.764], [5.176, 8.486, 1.344], [5.449, 0.595, 5.383], [2.396, 7.035, 3.09], [8.673, 5.805, 10.23], [5.908, 10.664, 7.6], [10.333, 8.451, 3.364], [8.835, 10.548, 4.082], [7.233, 3.401, 1.11], [7.681, 5.343, 6.288], [4.31, 0.003, 1.506], [7.363, 3.241, 9.524], [0.134, 7.71, 10.176], [3.775, 0.122, 9.903], [6.824, 7.849, 7.897], [2.734, 5.831, 10.76], [9.24, 1.371, 6.316], [3.769, 6.266, 8.525], [1.578, 9.575, 9.567], [0.703, 2.774, 2.179], [0.775, 2.2, 7.809], [10.828, 0.028, 8.532], [7.569, 7.801, 4.605], [1.086, 6.185, 8.539], [4.704, 3.857, 10.123], [8.065, 9.973, 6.498], [2.957, 1.311, 3.507], [9.894, 2.224, 10.046], [1.422, 4.763, 3.573], [10.868, 0.513, 3.108], [2.227, 6.685, 5.813], [0.595, 1.989, 5.007], [7.597, 1.591, 4.567], [2.746, 4.15, 7.506], [0.118, 10.15, 5.601], [6.05, 0.944, 10.827], [9.243, 8.935, 8.929], [0.025, 9.391, 1.049], [0.455, 4.368, 6.163], [3.829, 4.832, 2.536], [7.425, 6.372, 2.535], [9.332, 3.612, 7.803], [2.718, 2.813, 0.839], [3.156, 3.676, 4.945], [6.706, 9.566, 10.095], [6.675, 2.582, 6.946], [1.774, 9.644, 3.063], [2.895, 9.932, 7.567], [2.978, 2.352, 9.235], [2.684, 1.199, 6.467], [0.073, 6.354, 1.55], [4.997, 5.711, 5.93], [7.872, 8.953, 1.801], [6.349, 5.379, 8.58], [1.124, 4.055, 10.001], [6.877, 4.234, 3.871], [4.2, 8.517, 9.813], [1.058, 0.889, 10.665], [8.247, 1.175, 1.895]], "Ta": [[1.052, 8.136, 2.289], [7.148, 0.82, 6.333], [5.009, 9.837, 10.869], [9.914, 1.721, 8.16], [6.526, 8.09, 2.793], [9.719, 1.388, 4.373], [5.287, 6.669, 7.464], [1.924, 2.963, 6.243], [3.034, 4.427, 9.379], [7.252, 2.672, 2.904], [0.716, 6.122, 6.685], [4.348, 10.108, 6.479], [7.53, 4.047, 7.712], [7.803, 5.862, 4.401], [4.653, 0.256, 3.379], [7.554, 9.474, 8.396], [10.654, 9.639, 10.073], [0.647, 2.625, 0.262]], "Zr": [[9.542, 8.927, 5.204], [2.609, 3.243, 2.885], [9.367, 10.229, 2.055], [10.628, 4.632, 2.709], [7.95, 1.566, 10.76], [2.015, 0.527, 8.662], [6.884, 4.96, 10.696], [1.569, 0.043, 4.517], [3.504, 5.816, 4.41], [4.232, 1.901, 10.782], [10.603, 5.754, 10.522], [3.902, 6.676, 1.454], [2.335, 7.677, 9.696]]}}, "run_times": ["melt and quench on the learned potential PET-MAD-S 1.6 (with VASP's single points, to correct its pressure), 2 runs (102 atoms): 3,907 to 4,994 s each on 4 vCPUs (AMD EPYC, Intel Xeon).", "r²SCAN+rVV10 relaxation in VASP, 6 runs (98 to 102 atoms): 321 to 2,606 s each on 16 vCPUs (AMD EPYC, Intel Xeon).", "r²SCAN response to a field in VASP, 4 runs (98 to 102 atoms): 997 to 2,862 s each on 16 vCPUs (AMD EPYC, Intel Xeon).", "r²SCAN+rVV10 force constants in VASP, 4 runs (98 to 102 atoms): 466 to 804 s each on 16 vCPUs (AMD EPYC).", "r²SCAN+rVV10 elastic constants in VASP, 6 runs (98 to 102 atoms): 708 to 1,314 s each on 16 vCPUs (AMD EPYC, Intel Xeon).", "HSE06 levels in VASP, 4 runs (98 to 102 atoms): 183 to 381 s each on 16 vCPUs (AMD EPYC, Intel Xeon).", "r²SCAN optical spectrum in VASP, 4 runs (98 to 102 atoms): 472 to 1,409 s each on 16 vCPUs (AMD EPYC, Intel Xeon).", "melt and quench on the learned potential PET-MAD-S 1.6, 4 runs (98 to 102 atoms): 4,471 to 7,698 s each on 4 vCPUs (AMD EPYC, Intel Xeon)."]}